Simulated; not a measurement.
{"formula": "MgCdTe2", "space_group": "R3m", "property": "lattice thermal conductivity", "of": {"temperature_K": 600}, "method": {"name": "the phonons' Boltzmann equation with three-phonon, four-phonon and isotope scattering, and wave-like tunnelling between branches, on forces from r²SCAN+rVV10", "program": "The DFT code, phono3py 4.13 and FourPhonon 1.3, with our own scripts for the force constants", "known_error": "In our tests near 300 K, some in PBEsol, crystals that were too anharmonic for this method or had imaginary modes came out at 0.3 to 4 times the measured value."}, "notes": ["Mg and Cd are ordered here on sites with like surroundings, over which a real sample may mix them at random. The conductivity is the ordered model's. Scattering by disorder is left out, so the disordered alloy's may be several times lower, above all where it mixes unlike masses.", "Wavevectors q are in the reciprocal axes of the conventional cell.", "The values leave out spin–orbit coupling.", "The remaining notes are on the crystal's structure and ground state.", "The gap in r²SCAN+rVV10 is typically 20 to 30% too narrow, by our tests.", "With spin–orbit coupling a gap in r²SCAN+rVV10 is usually too narrow, so it needn't be nearer the real one than the gap without."], "caution": "Some of these results are doubtful; see the notes after them.", "structure": {"cell": {"a": 4.585, "c": 22.399}, "sites": [["Mg", "3a", 0, 0, 0], ["Cd", "3a", 0, 0, 0.4986], ["Te", "3a", 0, 0, 0.3725], ["Te", "3a", 0, 0, 0.8755]], "relaxed_in": "r²SCAN+rVV10", "starting_structure": "a calculated one from the Alexandria database"}, "values": {"conductivity_W_per_m_K": null}, "ground_state": {"method": "r²SCAN+rVV10", "program": "dft", "energy_above_hull_meV_per_atom": 2, "magnetic_order": "none"}, "notes_on_the_results": {"notes": ["The conductivity isn't settled, since in displacements as large as thermal motion's at 600 K the cubic forces are 34.4% of the harmonic ones, and we trust force constants of the lattice at rest only up to 30%. Its phonons' widths are on average 4.0% of their frequencies. The fitted force constants give no imaginary phonon.", "The solution itself came to 2.36 W/(m K), as a mean over directions. That and the figures below may be far off, and count as no values. In our tests, crystals that were too anharmonic mostly came out at 0.4 to 0.9 times their measured conductivities, but CuI at 4 times. The force constants were fitted to the forces in 150 randomly displaced supercells, with Born charges found by perturbation theory with r²SCAN.", "By direction, the solution came to 2.44 W/(m K) in the plane of a and b, and 2.18 along c.", "The heat capacity is 1.21 MJ/(m³ K). In displacements as large as classical thermal motion's, the cubic forces are 34% of the harmonic ones. The strongest bonds set that figure, which says little of a loosely held atom. Over all the modes, most of which carry little heat, the phonons' widths are on average 4.0% of their frequencies, and would be 1.7% without four-phonon scattering. Four-phonon collisions make 38% of the scattering of those that carry the heat.", "Half of the heat is carried by phonons below 26 cm⁻¹, and nine tenths below 67, in a spectrum that reaches 278 and whose widest gap runs from 158 to 237. Half is carried by free paths of over 40 nm, in modes that hold 1.2% of the heat capacity. Half is carried by phonons that are faster than 1.7 km/s, and half by those that live longer than 21 ps. These medians follow whichever modes still carry the heat, so more scattering can raise them.", "By frequency, in steps of 10 cm⁻¹ from zero, the shares of the heat are 11, 25, 20, 13, 8, 9, 5, 3 and 2%, with 4% above 90. By branch, counted from the lowest at each wavevector, the first 6 carry 25, 29, 19, 11, 14 and 2%, and the other 6 together 1%.", "These are the 8 modes with the largest shares of the heat on this mesh of 3,249 wavevectors, each with its number of equivalent wavevectors, its frequency, speed and lifetime, and their joint share: branch 3 at q = (1/19, 0, 0), ×6, 16 cm⁻¹, 3.7 km/s, 93 ps, 5.3%; branch 2 at q = (1/19, 0, 0), ×6, 7 cm⁻¹, 1.8 km/s, 340 ps, 4.2%; branch 1 at q = (1/19, 0, 0), ×6, 7 cm⁻¹, 1.8 km/s, 250 ps, 3.2%; branch 2 at q = (0, 1/19, 1/3), ×6, 13 cm⁻¹, 2.2 km/s, 110 ps, 2.2%; branch 1 at q = (1/19, 0, 1/3), ×6, 12 cm⁻¹, 1.7 km/s, 160 ps, 1.9%; branch 3 at q = (1/19, 0, 1/3), ×6, 22 cm⁻¹, 3.2 km/s, 46 ps, 1.9%; branch 3 at q = (0, 0, 1/3), ×2, 18 cm⁻¹, 3.6 km/s, 76 ps, 1.8%; branch 2 at q = (1/19, 0, 1/3), ×6, 12 cm⁻¹, 1.8 km/s, 140 ps, 1.7%. The modes nearest Γ also stand for the longer waves that the mesh misses, so their shares, and those of the lowest frequencies, depend on the mesh. The four-phonon rates are sampled at random, so the lifetime and share of a mode that is scattered mostly that way can be far off.", "It would be 73% higher without four-phonon scattering, 1% higher with one isotope of each element, and 1% lower by relaxation times, which treat every collision as resisting the flow. Tunnelling between modes gives 3% of it, or 0.08 W/(m K), which is left out of the shares of the heat above. Tunnelling isn't calculated again for any figure in grains, with one isotope or without four-phonon scattering. Our own correction for the longest sound waves, which phono3py's mesh samples poorly, gives 11% of the conductivity. In grains of 100 nm, whose walls scatter every phonon, it is 1.51 W/(m K), or 64% as much.", "A separate calculation of its harmonic spectrum, by frozen waves, found no imaginary mode at its own wavevectors."]}, "run_times": {"this_property": ["Drawing of randomly displaced supercells: 1 s on 4 vCPUs (Intel Xeon).", "r²SCAN+rVV10 single point, 90 runs: from 9 s (16 atoms, 2×2×2 k-mesh) to 32 s (24 atoms, 2×2×2 k-mesh) on 4 vCPUs, summing to 26 min.", "r²SCAN+rVV10 single point, 64 runs: from 7 s (20 atoms, 16 k-points) to 21 s (32 atoms, 18 k-points) on 16 vCPUs (AMD EPYC), summing to 11 min.", "r²SCAN DFPT permittivity and Born charges with their ground state (4 atoms, 108 k-points, 500-point k-mesh for the density and further k-points of its own for the field's response): 60 s on 4 vCPUs (AMD EPYC).", "phono3py and FourPhonon, phonon Boltzmann transport with three-phonon scattering and randomly sampled four-phonon processes, after a fit of force constants to given forces (4 atoms, 3,249 three-phonon q-points): 4.1 min on 16 vCPUs (AMD EPYC).", "Together these used 5.9 vCPU-hours."]}}